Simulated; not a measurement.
{"property": "capture of carriers at a defect's level", "host": "zinc-blende GaAs", "formula": "GaAs", "space_group": "F-43m", "defect": "an interstitial Au", "symbol": "Au_i", "level": "(0/-1)", "series": ["Capture at the levels of Au_i in zinc-blende GaAs", "Capture at the (0/-1) level of Au_i in zinc-blende GaAs, alone and with a neighbouring defect", "Capture at the (0/-1) level of interstitials in zinc-blende GaAs", "Capture at the (0/-1) level of interstitial Au, in several hosts"], "method": "Every value is calculated by DFT, and not measured, in our plane-wave PAW DFT code. Each is under its method's name: the screened hybrid HSE06; DD-r²SCAN, which is r²SCAN with a share of 1/ε∞ = 0.086 of unscreened exact exchange; the middle-range hybrid HISS; or plain r²SCAN, whose gap is too narrow. The cell has 216 sites, on r²SCAN's lattice, with one mean-value k-point and smooth cutoffs centred on 330 eV (HSE06 and HISS) and 420 eV (DD-r²SCAN and r²SCAN). The defect's runs and the band edges take large frozen cores for As. Each charge's start came from a search of many sites, shapes and spins in r²SCAN and HSE06. HSE06 relaxed those starts. To find two states that a downhill path joins, one charge's structure is then given the other charge and relaxed. Each method relaxed both states at those spins, and followed each along the line through the minima, with closed shells kept unpolarised. Lower electronic states were searched for at both minima's structures, and not at the other points. The points take a looser SCF tolerance than the default, which moved a test's energy by under 0.2 meV. Where the carrier leaves its orbital on the defect, the difference of the two curves is extended as a straight line. Levels have Kumagai and Oba's correction (Phys. Rev. B 89, 195205), and count from that method's own band edges. The ions beyond the cell are added, as a second vibration that a point charge displaces, to the relaxation energies, Huang–Rhys factors, light, barriers and cross-sections. Cross-sections follow Alkauskas, Yan and Van de Walle (Phys. Rev. B 90, 075202), on each method's anharmonic curves. All take HSE06's electron–phonon coupling with the bands within 26 meV of the edge, uncorrected for the cell's charge, and a point charge's Sommerfeld factor at HSE06's harmonic mean mass. That analysis is by our own code. There is no spin–orbit coupling, dispersion term, vibrational entropy or narrowing of the gap by vibrations.", "lab_check": {"result": "This kind missed most of the marks that were set before it was compared with measurements. Only its levels passed. The figures are HSE06's, mostly for Si, Ge and GaN, and no gate oxide or silicon nitride was checked.", "levels": "Passed in HSE06 and DD-r²SCAN, and missed in the other two. 55 of 57 were found, and missed by 0.13 eV on average (10% of the gap), and by up to 0.67. DD-r²SCAN's missed by 0.13, HISS's by 0.18 and r²SCAN's by 0.28. Differences within a host missed by 0.14 eV, which is 90% of their mean size, though those over 0.2 eV had the right sign in 93% of pairs. The only three in oxides (Ga₂O₃ and ZnO) were all about 0.4 eV too shallow (34 to 71% of their depth). HSE06's gaps of GaN and AlN are 8% too narrow, and the other hybrids' 5 to 16% too wide. Oxides' gaps may be further off.", "relaxation_energies": "Missed. 20 were too large by 0.17 eV on average (53% of the measured mean), as an offset and not a factor, and the other hybrids' were larger still. In GaN about 0.07 eV of that comes from how the measured ones are defined. Changes within a host were good to 28%, and those over 0.1 eV had the right sign in 96% of pairs. Ten phonon energies were 37% too low, largely as they leave out the ions beyond the cell.", "light": "Missed. All 16 energies were too low, by 0.45 eV on average (17%; DD-r²SCAN's missed by 12% and HISS's by 11%) and by up to 1.3 in ZnO, though changes over 0.2 eV within a host all had the right sign. Ten widths in GaN were within 11% on average, but their order was unreliable.", "cross_sections": "Missed badly. 30 of 44 got a value. The 16 that release under three times their relaxation energy were off by a median factor of 10, and by up to 10⁵. The other 14 were off by a median factor of about 6,000, and by up to 10¹⁰ or more, nearly all too low, as were all 7 at attractive centres.", "barriers": "Missed. The cross-sections' own had a value for only 11, which missed by 0.02 eV on average, or as much as their size. Of the 16 classical barriers on the curves, 8 were under 0.1 eV, and the rest were 0.12 to 2.3 eV. So a high barrier or a small cross-section here doesn't show that the real capture is slow."}, "known_error": "A random sample, of 69 levels of 25 defects, was repeated in HSE06 in a cell about twice as large, at one k-point. In gaps over 2 eV the levels moved by 0.3% of the gap on average, the relaxation energies by 1.5% of their mean and the barriers by 5% of theirs. In narrower gaps those were 1.3%, 7% and 27%, the last mostly in a few cases. Cross-sections typically moved under twofold, but at worst by over 10⁵ (in Ge). By the later, fuller set of those repeats, about one in nine distances between the minima, and one in seven Huang–Rhys factors, moved by 10% or more. Searching 26 crossings in all coordinates changed their barriers by about 20% of their mean, and lowered 5 by over 0.1 eV. In a small cell, VASP's HSE06 repeated 172 sums of the two relaxation energies to 0.3% of their mean in the wider gaps, and to 0.5% in the narrower. In one more it ended in another electronic state, and was 55% higher. A barrier that rests on an extended curve is rough. Searching 47 defects again, with three times the random moves, found a state that was over 0.1 eV lower at 5 of their 154 stable charges (3%), all in oxides.", "definitions": "Q is the mass-weighted distance along the straight line from the higher charge's minimum (x = 0) to the lower's (x = 1). A charge's relaxation energy is its energy at the other's structure above its own minimum. Its phonon energy is from the cell's curvature along Q about that minimum, and its Huang–Rhys factor counts the phonons in its relaxation. A barrier on the curves is the least classical energy at which the two states meet, with the carrier at its band's edge. Tunnelling or a crossing off the line can make a real activation energy far lower, and a repulsive centre's field adds to it. Marcus's is (released − λ)²/4λ, for the mean relaxation energy λ, where the two are within twofold. A capture is inverted if it releases more than the final charge's relaxation energy. Light's energies are vertical ones, between the level and that band's edge. They're given where they lie in the gap and both charges keep the carrier on the defect, and don't show that it glows. A width is at half height, for a Gaussian. It takes one vibration along the line for all those in the cell, and so is narrower than they would give wherever soft and stiff ones both take part. A cross-section is for direct capture by many phonons alone, into one final structure, and is the coefficient over √(3kT/m), with the density-of-states mass. It leaves out capture through excited or hydrogen-like states, other vibrations, Auger capture and light, so a real one can be far larger. The carrier is taken to be in its band, though many oxides trap holes by themselves. A host's atom between the sites, with an empty site beside it, has sometimes just swung aside by about 1 Å, with its bonds whole. A small v is a vacancy.", "notes_with_values_in_HSE06_unless_they_name_another_method": ["Some of these results are doubtful; see the notes after them."], "band_gap_eV": {"HSE06": 1.35, "DD-r²SCAN": 1.35, "HISS": 1.72, "r²SCAN": 0.96}, "level_above_valence_band_eV": {"HSE06": 1.05, "DD-r²SCAN": 1.1, "HISS": 1.29, "r²SCAN": 0.87}, "distance_between_the_minima_u½Å": {"HSE06": 7.08, "DD-r²SCAN": 5.46, "HISS": 6.43, "r²SCAN": 5.51}, "longest_move_of_an_atom_Å": {"HSE06": 0.46, "DD-r²SCAN": 0.4, "HISS": 0.45, "r²SCAN": 0.4}, "part_of_each_relaxation_energy_from_ions_beyond_the_cell_eV": 0.01, "states": [{"charge": 0, "net_spin_μB": 1, "structure_in_HSE06": "One Ga lies between the sites, with 3 As at 2.45 to 2.78 Å, 1 Au at 2.47 Å and 3 Ga at 3.09 to 3.10 Å. One Au lies between the sites, with 2 As at 2.37 to 2.44 Å and 1 Ga at 2.47 Å. A 4-fold site of Ga is empty, 1.39 Å from the Ga and 1.28 Å from the Au. Those two atoms are 2.47 Å apart.", "relaxation_energy_eV": {"HSE06": 0.3, "DD-r²SCAN": 0.32, "HISS": 0.36, "r²SCAN": 0.3}, "phonon_energy_meV": {"HSE06": 8, "DD-r²SCAN": 9, "HISS": 9, "r²SCAN": 9}, "Huang_Rhys_factor": {"HSE06": 38.0, "DD-r²SCAN": 33.0, "HISS": 40.0, "r²SCAN": 32.0}}, {"charge": -1, "net_spin_μB": 0, "structure_in_HSE06": "One Ga lies between the sites, with 1 Au at 2.53 Å, 6 As at 2.57 to 3.30 Å and 3 Ga at 2.73 to 2.82 Å. One Au lies 0.89 Å from a 4-fold site of Ga, with 2 As at 2.38 to 2.45 Å and 1 Ga at 2.53 Å. Those two atoms are 2.53 Å apart.", "relaxation_energy_eV": {"HSE06": 0.37, "DD-r²SCAN": 0.38, "HISS": 0.42, "r²SCAN": 0.34}, "phonon_energy_meV": {"HSE06": 8, "DD-r²SCAN": 12, "HISS": 10, "r²SCAN": 11}, "Huang_Rhys_factor": {"HSE06": 45.0, "DD-r²SCAN": 32.0, "HISS": 42.0, "r²SCAN": 31.0}}], "electron_capture": {"reaction": "Au_i(0) + e⁻ → Au_i(-1)", "centre": "neutral", "energy_released_eV": {"HSE06": 0.3, "DD-r²SCAN": 0.25, "HISS": 0.42, "r²SCAN": 0.09}, "barrier_on_the_curves_eV": {"HSE06": 0.0, "DD-r²SCAN": 0.01, "HISS": 0.0, "r²SCAN": 0.05}, "Marcus's_barrier_eV": {"HSE06": 0.0, "DD-r²SCAN": 0.01, "HISS": 0.0, "r²SCAN": 0.04}, "absorbed_light_that_frees_the_carrier_eV": {"HSE06": 0.6, "DD-r²SCAN": 0.57, "HISS": 0.78, "r²SCAN": 0.39}, "direct_multiphonon_cross_section_at_300_K_cm²": {"HSE06": 1.5e-14, "DD-r²SCAN": 4.9e-15, "HISS": 1.7e-14, "r²SCAN": 7.4e-16}, "its_range_among_the_hybrids_in_decades": 0.5, "in_HSE06": {"coupling_eV_per_u½Å": 0.012, "coupling_taken_at": "Au_i(-1)", "Sommerfeld_factor_at_300_K": 1.0, "coefficient_at_300_K_cm³_per_s": 7.2e-07, "cross_section_cm²": {"150 K": 2.7e-14, "450 K": 1.1e-14}, "its_activation_energy_near_300_K_eV": -0.02}}, "hole_capture": {"reaction": "Au_i(-1) + h⁺ → Au_i(0)", "centre": "attractive", "energy_released_eV": {"HSE06": 1.05, "DD-r²SCAN": 1.1, "HISS": 1.29, "r²SCAN": 0.87}, "barrier_on_the_curves_eV": {"HSE06": "not found, as the level stops moving", "DD-r²SCAN": "not found, as too few points count", "HISS": "not found, as the level stops moving", "r²SCAN": 1.24}, "Marcus's_barrier_eV": {"HSE06": 0.38, "DD-r²SCAN": 0.4, "HISS": 0.53, "r²SCAN": 0.23}, "emitted_light_eV": {"HSE06": 0.75, "DD-r²SCAN": 0.78, "HISS": 0.94, "r²SCAN": 0.57}, "its_width_at_0_K_eV": {"HSE06": 0.1, "DD-r²SCAN": 0.13, "HISS": 0.12, "r²SCAN": 0.12}, "absorbed_light_that_frees_the_carrier_eV": {"HISS": 1.72}, "doubts_on_the_cross_section": "An attractive centre often captures much faster through its hydrogen-like states.", "direct_multiphonon_cross_section_at_300_K_cm²": {"r²SCAN": 2.9e-24}, "in_HSE06": {"coupling_eV_per_u½Å": 0.0017, "coupling_taken_at": "Au_i(0)", "Sommerfeld_factor_at_300_K": 4.5}}, "agreement_between_methods": {"the_level_lies": {"in the gap's upper half": "HSE06, DD-r²SCAN, HISS and r²SCAN"}, "the_electron's_capture_is": {"not inverted": "HSE06, DD-r²SCAN and r²SCAN", "inverted": "HISS"}, "the_hole's_capture_is": {"inverted": "HSE06, DD-r²SCAN, HISS and r²SCAN"}, "range_of_λ_among_the_hybrids_as_percent_of_its_mean": 15}, "atoms_in_HSE06": {"orbital_that_takes_the_carrier": "By Löwdin's projections at x = 0.5 and one k-point, which can make like atoms differ, it has 35% on Ga1 (mostly s), 6% on As4 (mostly p) and 6% on As3 (mostly p), and 8% on the half of the atoms that is furthest from the defect.", "bonds_and_near_distances_that_change_most_Å_from_0_to_-1": ["As4–Au1 3.528 → 3.112", "As3–Au1 3.529 → 3.114", "Ga1–Ga4 3.096 → 2.725", "Ga1–Ga2 3.093 → 2.819", "Ga1–Ga3 3.093 → 2.819", "Ga1–As4 2.448 → 2.575"], "columns": "atom | place at x = 0, in Å from the defect's middle | move to x = 1, in Å | moments at x = 0 and 1, in μB | Bader charges likewise", "nearest_atoms": ["Ga1 | 1.02 -0.53 0.53 | 0.18 -0.30 0.30 | 0.31 0.00 | 0.62 0.41", "Au1 | -1.15 0.31 -0.31 | 0.38 -0.01 0.01 | 0.01 0.00 | -0.36 -0.35", "As1 | -1.54 1.96 -1.96 | 0.05 -0.06 0.06 | 0.02 0.00 | -0.62 -0.63", "As2 | -1.48 -1.40 1.40 | -0.01 0.04 -0.04 | 0.05 0.00 | -0.63 -0.61", "As3 | 1.67 1.70 1.29 | -0.10 -0.01 -0.07 | 0.08 0.00 | -0.80 -0.78", "As4 | 1.67 -1.29 -1.70 | -0.10 0.07 0.01 | 0.08 0.00 | -0.80 -0.78", "Ga2 | 3.08 0.27 2.70 | -0.05 0.03 -0.03 | 0.02 0.00 | 0.80 0.78", "Ga3 | 3.08 -2.70 -0.27 | -0.05 0.03 -0.03 | 0.02 0.00 | 0.80 0.78", "Ga4 | 0.24 -2.65 2.65 | -0.02 0.02 -0.02 | 0.04 0.00 | 0.80 0.79"]}, "curves_in_HSE06": {"columns": "x | Q in u½Å | the cell's energy in eV above its own minimum, of Au_i(0) | of Au_i(-1). Brackets mark a point that the curve leaves out, as one charge's electrons are changing their state there or before it, and a dash one that wasn't obtained.", "points": ["-2.56 | -18.09 | 2.131 | –", "-1.91 | -13.50 | 1.203 | –", "-1.26 | -8.90 | 0.589 | (1.342)", "-0.65 | -4.59 | 0.157 | (0.858)", "0.00 | 0.00 | 0.000 | 0.356", "0.25 | 1.77 | 0.021 | 0.206", "0.50 | 3.54 | 0.079 | 0.094", "0.75 | 5.31 | 0.169 | 0.024", "1.00 | 7.08 | 0.285 | 0.000", "1.61 | 11.39 | 0.658 | 0.151", "2.20 | 15.55 | 1.209 | 0.644", "2.70 | 19.10 | 2.004 | 1.463", "3.15 | 22.28 | (3.172) | 2.664"]}, "host_crystal": {"primitive_cell_Å": ["2.8340 -2.8341 0.0000", "-2.8340 0.0000 -2.8340", "2.8340 2.8341 0.0000"], "supercell_matrix": [[3, 6, 3], [3, 0, 3], [3, 0, -3]], "nearest_image_Å": 17, "means_over_directions_in_r²SCAN": {"optical_permittivity": 11.67, "static_permittivity": 13.6, "mean_longitudinal_optical_phonon_meV": 36}, "masses_of_one_band_and_valley_in_HSE06": {"electron": {"density_of_states": 0.061, "harmonic_mean": 0.061}, "hole": {"density_of_states": 0.58, "harmonic_mean": 0.13}}}, "notes_on_the_results": {"notes_with_values_in_HSE06_unless_they_name_another_method": ["Au_i(0) is never the lowest charge (a negative U), by at least 0.15 eV: +1 and -1 are equal at 1.17 eV from the valence band's edge.", "This Au_i(-1) lies 0.02 eV above the lowest that was found at that charge, though at one k-point that may only reflect how it's turned. The level between the two charges' lowest states is at 1.02 eV from the valence band's edge.", "In HSE06 and HISS the level stops moving along the line before it reaches the valence band. An excited state, which an extended curve may follow, or other motions could still take it there, so this doesn't show that holes are captured slowly.", "In this host bonds that should be equal can come out slightly unequal. "]}, "run_times": ["HSE06 relaxation and search for lower electronic states in our DFT code, 3 runs (217 atoms): 30 to 36 s each on one H100.", "HSE06 in our DFT code: both charges' relaxations, the points of both curves, and the searches for lower electronic states (217 atoms): 288 s on one H100.", "HSE06 relaxation of the perfect supercell, and band edges in the primitive cell, in our DFT code (216 atoms): 11 s on one H200.", "HSE06 electron–phonon couplings with the band edges in our DFT code (217 atoms): 226 s on one H100.", "DD-r²SCAN in our DFT code: both charges' relaxations, the points of both curves, and the searches for lower electronic states (217 atoms): 395 s on one H100.", "DD-r²SCAN relaxation of the perfect supercell, and band edges in the primitive cell, in our DFT code (216 atoms): 17 s on one H200.", "HISS in our DFT code: both charges' relaxations, the points of both curves, and the searches for lower electronic states (217 atoms): 308 s on one H100.", "HISS relaxation of the perfect supercell, and band edges in the primitive cell, in our DFT code (216 atoms): 22 s on one H200.", "r²SCAN in our DFT code: both charges' relaxations, the points of both curves, and the searches for lower electronic states (217 atoms): 2,336 s on 32 vCPUs (AMD EPYC 9755).", "r²SCAN relaxation of the perfect supercell, and band edges in the primitive cell, in our DFT code (216 atoms): 30 s on 32 vCPUs (AMD EPYC)."]}